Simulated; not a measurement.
{"formula": "Ag5Hg4P8Cl5", "space_group": "C2/m", "property": "band gap under pressure", "method": {"name": "r²SCAN, from cells of slightly less and more volume with the shape and atoms relaxed, at 0 K", "program": "dft", "known_error": "In our tests of r²SCAN on nine mostly stiff crystals without moments, the gap's dE/d ln V was on average 1.0 eV from the measured one and its dE/dP 7 meV per GPa, though a soft crystal's error per GPa can be many times that."}, "notes": ["The slopes leave out spin–orbit coupling, which can change them.", "The remaining notes are on the crystal's structure and ground state.", "r²SCAN puts Cu's and Ag's filled d levels too high, so such a compound's gap is typically 0.6 to 1.1 eV too narrow, and can close."], "caution": "Some of these results are doubtful; see the notes after them.", "values": {"gap_slope_with_pressure_meV_per_GPa": null, "gap_slope_with_log_volume_eV": null, "least_direct_gap_slope_with_log_volume_eV": null, "hydrostatic_bulk_modulus_GPa": 58.4}, "structure": {"cell": {"a": 14.527, "b": 11.011, "c": 6.302, "beta": 104.12}, "sites": [["Ag", "2a", 0, 0, 0], ["Ag", "4g", 0, 0.3553, 0], ["Ag", "4i", 0.2938, 0, 0.0547], ["Hg", "8j", 0.1542, 0.1716, 0.5321], ["P", "4i", 0.2595, 0, 0.6583], ["P", "4i", 0.3577, 0, 0.445], ["P", "8j", 0.0526, 0.3477, 0.4006], ["Cl", "2c", 0, 0, 0.5], ["Cl", "8j", 0.1395, 0.1656, 0.0239]], "relaxed_in": "r²SCAN", "starting_structure": "a calculated one from the Materials Project"}, "ground_state": {"method": "r²SCAN", "program": "dft", "energy_above_hull_meV_per_atom": 0, "band_gap_eV": 1.38, "band_gap_with_spin_orbit_eV": 1.37, "magnetic_order": "none"}, "notes_on_the_results": {"notes": ["With 2% less and more volume (steps of 0.02 in ln V), and the shape and atoms relaxed, the pressure changes by +1.23 and −1.11 GPa, which is a bulk modulus of 58.4 GPa. Each 1% of volume changes a by 0.34%, b by 0.37% and c by 0.30%, and the angles too.", "The r²SCAN gap changes by +16 meV when squeezed and by −26 meV when stretched. Those make no single slope. The squeezed side alone gives a dE/d ln V of −0.78 eV and the stretched side −1.30, and neither counts as a result.", "The least direct gap changes by +10 meV when squeezed and by −21 meV when stretched. Those make no single slope. The squeezed side alone gives a dE/d ln V of −0.52 eV and the stretched side −1.03, and neither counts as a result."]}, "run_times": {"this_property": ["r²SCAN relaxation in a fixed cell, 7 runs (22 atoms, 80 k-points): from 25 s to 46 s (both of those: 4 steps) on 16 vCPUs (AMD EPYC), summing to 3.7 min.", "r²SCAN single point with band energies, 3 runs (22 atoms, bands at 52 k-points): from 15 s (30 k-points) to 16 s (24 k-points) on 16 vCPUs (AMD EPYC), summing to 46 s.", "Together these used 71 vCPU-minutes."]}}